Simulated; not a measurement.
{"formula": "SnS2", "space_group": "P-3m1", "property": "an insulator's gap by self-consistent GW, the same whatever the starting functional", "method": {"name": "QSGW, starting from the crystal as relaxed in r²SCAN+rVV10", "program": "VASP 6.6.1; our DFT code", "as_run": ["QSGW, by VASP on top of our DFT code's G₀W₀, on the structure that r²SCAN+rVV10 relaxed in our DFT code, without spin–orbit coupling or phonons. Starting from HSE06, the levels and orbitals are iterated in both G and the screening."], "by_quantity": ["band gap, least direct gap: QSGW"], "in_general": "Quasiparticle self-consistent GW iterates the levels and orbitals until they reproduce themselves, so it doesn't depend on the starting functional. Its screening lacks the attraction between electrons and holes and is too weak, so its gaps were 0.55 eV wider than measured ones on average over 154 crystals (Großmann and colleagues, 2025). Spin–orbit coupling and phonons, which both narrow gaps, are left out. Our DFT code calculates the first step and VASP the further cycles. Our own scripts extrapolate the first step in plane waves and k-points, add the cycles' change, corrected for their coarse mesh, and interpolate onto denser bands."}, "notes": ["QSGW, by VASP on top of our DFT code's G₀W₀, on the structure that r²SCAN+rVV10 relaxed in our DFT code, without spin–orbit coupling or phonons. Starting from HSE06, the levels and orbitals are iterated in both G and the screening.", "Spin–orbit coupling on Sn can narrow the gap by tenths of an eV or more where its p or d states form a band edge, above all a degenerate one."], "structure": {"cell": {"a": 3.661, "c": 5.965}, "sites": [["Sn", "1a", 0, 0, 0], ["S", "2d", "1/3", "2/3", 0.2455]], "relaxed_in": "r²SCAN+rVV10", "starting_structure": "a measured one from the Crystallography Open Database"}, "values": {"band_gap_by_QSGW_in_eV": 2.97, "least_direct_gap_by_QSGW_in_eV": 3.36}, "notes_on_the_results": {"notes": ["Band gap by QSGW: 2.97 eV, indirect, from a point near k = (0.1, 0.1, 0) to a point near k = (0, 0.47, 0.31). The least direct gap is 3.36 eV, at a point near k = (0, 0.46, 0.24). Here k is in the reciprocal axes of the conventional cell.", "Between the two edge states HSE06 gives a gap of 2.32 eV, one step of GW from it gives 2.78 and QSGW gives 2.97."], "on_the_method": {"caveats": ["The numerical error is about ±0.09 eV, its largest part from the first step's extrapolations."], "uncertainty_of_the_calculation": {"band gap": "0.09 eV"}}}, "run_times": {"this_calculation": ["Our DFT code, G₀W₀@HSE06 quasiparticle energies with their ground state, 2 runs (3 atoms, 170 bands, 100 eV screening cutoff): 43 s (4×4×4 k-mesh) and 1.7 min (144 k-points) on 4 vCPUs (Intel Xeon).", "Our DFT code, G₀W₀@r²SCAN quasiparticle energies with their ground state, 4 runs (3 atoms, 9 k-points): from 3 s (170 bands, 100 eV screening cutoff) to 1.9 min (1,275 bands, 400 eV screening cutoff) on 4 vCPUs (AMD EPYC), summing to 2.5 min.", "Our DFT code, r²SCAN+rVV10 single point with band energies (3 atoms, 196 k-points, bands at 28 k-points): 2 s on 4 vCPUs (AMD EPYC)."]}}